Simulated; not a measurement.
{"formula": "CaY2HfN4", "space_group": "P2/m", "property": "orbital make-up of the electronic states", "method": {"name": "r²SCAN, with Löwdin's projections of the states", "program": "our DFT code", "known_error": "In our tests on 61 crystals, our DFT code and VASP agreed within 0.05 eV on a centre and 1 point on a share nine times in ten, but another choice of orbitals often changes a share by 10 to 60% of itself, and typically moves a centre by 0.1 eV, or by 0.3 for an early metal's d and 0.7 for a metal's p."}, "notes": ["Our DFT code projects the states on free atoms' orbitals, made orthogonal by Löwdin's method, and our own script averages over energy, so counts and shares are approximate.", "A shell's centre is the mean energy of the middle 80% of its filled states, over all its element's atoms, and its marks are the means around their 10% and 90% points. Its count includes its share of the bonds, so a formally empty shell has one too.", "What a shell has below the lowest energy that is counted, as in the 2s bands of N, O and F, is left out, so its count can be short.", "Energies are from the Fermi level, and states are counted down to −12 eV. A shell may have gaps between its marks, so its centre is a mean and needn't be a level. Weight in a distant band can pull a mark far out, and the centre too.", "Densities of states are of both spins, and are converged to about 5%, except beside narrow peaks and in dips. Those at the Fermi level are averaged over about 0.1 eV, so beside a steep edge they take in its tail.", "The rest of the states lies in shells that aren't named, such as most elements' outer s, or in no orbital, as between the atoms. Most metals' empty p shells aren't projected on, so their neighbours' counts and shares take in part of that weight.", "The empty d shell of Ca is projected on for the shares, and not for the counts.", "The d shells of Ca and Y are wide enough to take in part of the neighbours' states, so their weight in the filled states and at the Fermi level can be too high.", "These states are calculated without spin–orbit coupling, which would split Hf 5d."], "caution": "The crystal's structure or ground state is in some doubt; see the notes after the results.", "structure": {"cell": {"a": 5.829, "b": 3.386, "c": 5.889, "beta": 108.99}, "sites": [["Ca", "1a", 0, 0, 0], ["Y", "1e", 0.5, 0.5, 0], ["Y", "1g", 0.5, 0, 0.5], ["Hf", "1f", 0, 0.5, 0.5], ["N", "2m", 0.2366, 0, 0.7317], ["N", "2n", 0.245, 0.5, 0.2717]], "relaxed_in": "r²SCAN", "starting_structure": "a calculated one from the Alexandria database"}, "values": {"filled_shells": {"Y 4d": {"electrons_per_atom": 1.5, "centre_eV": -2.46, "lower_mark_eV": -4.1, "upper_mark_eV": -1.3}, "Hf 5d": {"electrons_per_atom": 2.0, "centre_eV": -2.85, "lower_mark_eV": -4.0, "upper_mark_eV": -1.6}, "N 2p": {"electrons_per_atom": 4.3, "centre_eV": -2.25, "lower_mark_eV": -3.8, "upper_mark_eV": -1.0}}, "states_at_the_fermi_level_per_eV_per_atom": 0.008, "mean_states_per_eV_per_atom_in_ranges_from_the_fermi_level": {"−1.5 to 0 eV": 0.43, "−0.3 to 0 eV": 0.034, "0 to 0.3 eV": 0.008, "0 to 1.5 eV": 0.063}, "shares_at_the_fermi_level_percent": {"N 2p": 74, "Y 4d": 12, "Hf 5d": 9, "Ca 3d": 2, "the rest": 3}, "states_at_the_fermi_level_per_eV_per_atom_of_its_element": {"Ca 3d": 0.002, "Y 4d": 0.004, "Hf 5d": 0.006, "N 2p": 0.012}}, "ground_state": {"method": "r²SCAN", "program": "our DFT code", "energy_above_hull_meV_per_atom": 95, "magnetic_order": "none"}, "notes_on_the_results": {"notes": ["Within 1.5 eV of the Fermi level the density of states, per eV and atom and averaged over about 0.1 eV, is highest (0.86) at the lower end of that range. Within 1.5 eV of the Fermi level it is lowest (0.004) at +0.05 eV.", "The remaining notes are on the crystal's structure and ground state.", "The ground state's bands, in r²SCAN, touch or overlap only slightly, and that functional can close a real gap."]}, "run_times": {"this_property": ["Our DFT code, r²SCAN single point with density of states, 2 runs (8 atoms, 539 k-points, 2,736-point k-mesh for the density of states): 20 to 30 s each on 16 vCPUs (AMD EPYC).", "Of these, the runs added for the analysis of the shells (methods run: r²SCAN) used 8.0 vCPU-minutes.", "Of these, the runs added for the analysis of the Fermi level (methods run: r²SCAN) used 5.3 vCPU-minutes.", "A calculation may also rest on runs that weren't added for it."]}}